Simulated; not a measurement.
{"formula": "BaSiSe3", "space_group": "C2/m", "property": "band gap under pressure", "method": {"name": "r²SCAN+rVV10, from cells of slightly less and more volume with the shape and atoms relaxed, at 0 K", "program": "dft", "known_error": "In our tests of r²SCAN on nine mostly stiff crystals without moments, the gap's dE/d ln V was on average 1.0 eV from the measured one and its dE/dP 7 meV per GPa, though a soft crystal's error per GPa can be many times that."}, "notes": ["The remaining notes are on the crystal's structure and ground state.", "The gap in r²SCAN+rVV10 is typically 20 to 30% too narrow, by our tests."], "structure": {"cell": {"a": 11.265, "b": 9.423, "c": 5.338, "beta": 92.54}, "sites": [["Ba", "4i", 0.1806, 0, 0.7527], ["Si", "4g", 0, 0.336, 0], ["Se", "4i", 0.3928, 0, 0.2218], ["Se", "8j", 0.1241, 0.2076, 0.241]], "relaxed_in": "r²SCAN+rVV10", "starting_structure": "a calculated one from the Alexandria database"}, "values": {"gap_slope_with_pressure_meV_per_GPa": -64.4, "gap_slope_with_log_volume_eV": 1.98, "least_direct_gap_slope_with_log_volume_eV": 3.3, "hydrostatic_bulk_modulus_GPa": 30.7}, "ground_state": {"method": "r²SCAN+rVV10", "program": "dft", "energy_above_hull_meV_per_atom": 22, "band_gap_eV": 2.47, "magnetic_order": "none"}, "notes_on_the_results": {"notes": ["With 2% less and more volume (steps of 0.02 in ln V), and the shape and atoms relaxed, the pressure changes by +0.65 and −0.58 GPa, which is a bulk modulus of 30.7 GPa. Each 1% of volume changes a by 0.50%, b by 0.15% and c by 0.37%, and the angles too.", "The r²SCAN+rVV10 gap changes by −40 meV when squeezed and by +39 meV when stretched, so dE/d ln V is 1.98 eV and dE/dP is −64.4 meV per GPa.", "The least direct gap changes by −68 meV when squeezed and by +64 meV when stretched, so its dE/d ln V is 3.30 eV and its dE/dP is −107.3 meV per GPa."]}, "run_times": {"this_property": ["r²SCAN+rVV10 relaxation in a fixed cell, 7 runs (10 atoms, 147 k-points): from 10 s (1 step) to 21 s (5 steps) on 16 vCPUs (AMD EPYC), summing to 1.9 min.", "r²SCAN+rVV10 single point with band energies, 3 runs (10 atoms, 30 k-points, bands at 27 k-points): 26 to 27 s each on 4 vCPUs (AMD EPYC), summing to 80 s.", "Together these used 35 vCPU-minutes."]}}